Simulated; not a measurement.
{"title": "Co-reactant's ligand exchange, on hydroxylated monoclinic ZrO₂(-111), with 4.5 bridging OH per nm²: first Hf(NEtMe)₄ binds at O–H and loses NEtMe as HNEtMe; and in this step H₂O replaces the grafted group's NEtMe with OH, releasing HNEtMe", "sort": "co-reactant's ligand exchange", "process": "Steps of this sort occur in a co-reactant's half-cycle of atomic layer deposition. These molecules and this surface are one of many combinations that were calculated for comparison, and need not be a working process.", "equation": "O–Hf(NEtMe)₃* + H₂O → O–Hf(NEtMe)₂(OH)* + HNEtMe", "notation": "A star marks what is bound to the surface. The atoms before a grafted atom count the surface's hydrogens that its ligands have taken, and it may be bonded to more. NEtMe is ethylmethylamido.", "surface": "hydroxylated monoclinic ZrO₂(-111), with 4.5 bridging OH per nm², carrying the product of O–H* + Hf(NEtMe)₄ → O–Hf(NEtMe)₃* + HNEtMe. Its Hf atom is bonded to two O of the face's own", "molecules": ["Hf(NEtMe)₄, tetrakis(ethylmethylamido)hafnium (TEMAH)", "H₂O, water", "HNEtMe, ethylmethylamine"], "series": [{"series": "on several surfaces: first Hf(NEtMe)₄ binds at X–H and loses NEtMe as HNEtMe; and in this step H₂O replaces the grafted group's NEtMe with OH, releasing HNEtMe", "what_changes": "the surface", "here": "hydroxylated monoclinic ZrO₂(-111), with 4.5 bridging OH per nm²"}, {"series": "on hydroxylated monoclinic ZrO₂(-111), with 4.5 bridging OH per nm²: first M(NEtMe)₄ binds at O–H and loses NEtMe as HNEtMe; and in this step H₂O replaces the grafted group's NEtMe with OH, releasing HNEtMe", "what_changes": "the central atom M", "here": "Hf"}, {"series": "on hydroxylated monoclinic ZrO₂(-111), with 4.5 bridging OH per nm²: first HfL₄ binds at O–H and loses L as HL; and in this step H₂O replaces the grafted group's L with OH, releasing HL", "what_changes": "the ligand L", "here": "NEtMe"}], "method": {"slab": "The slab was cut from the bulk crystal, with 3 trilayers, of which the lowest is held. Water was split on it, at places that were sought with the learned potential PET-MAD and ranked in r²SCAN+rVV10. Its back has the same ending, which is held too. The cell has r²SCAN+rVV10's own lattice constants. Every OH bridges two Zr, whereas half of those on the like face of HfO₂ are terminal, so the two differ in their sites as well as their cation. For this record DFT relaxed all but the 45 held atoms of the slab's 162 (HfZr₃₆C₉H₃₅N₃O₇₈), in a periodic cell of 11.97 by 12.18 Å at 114° (1.33 nm²) that is 30 Å high.", "dft": "Plane-wave PAW DFT in our DFT code, with a cutoff of 540 eV (around which the plane waves fade out), the Γ point alone, Gaussian smearing of 0.01 eV and a dipole correction. Each gas is one molecule in a box, at the same cutoff. Structures were converged on r²SCAN+rVV10's own forces, to 0.03 eV/Å unless a doubt says otherwise, by our optimiser, in which a learned potential only chooses the next point. Each energy is then a single point with a search for lower electronic states, magnetic ones included. The values in HSE06-D3(BJ), rev-vdW-DF2, RPBE and ωB97M-V are such single points on r²SCAN+rVV10's structures, and not those methods' own minima or saddles. RPBE has no dispersion term, so can put a state that dispersion binds, as it does a large adsorbed molecule, far too high.", "search": "Paths were searched with the potential PET-MAD (PET-MAD-S 1.6, learned from r²SCAN without spin), with D3(BJ) added. From 6 choices of reacting atoms it relaxed 237 poses with the bonds half made, tried to climb from 36 of them to saddles, and drove the bonds from 20 other starts, and found 33 paths, repeats included. The choices were of these sorts: at the grafted Hf, with the molecule's hydrogen going straight to the NEtMe; at the grafted Hf, with the molecule's proton passed on by an OH bonded to two Zr. A second learned potential made 165 further searches for saddles and relaxed 200 poses of the adsorbed gas. The path that is given began as the second potential's proposal. 8 of the lowest paths were then tried in DFT. The record gives one that runs downhill from the gas if there is one, and otherwise the lowest, preferring those without side reactions. Each saddle has a negative curvature in DFT, and was followed down on both sides. A lower path, or another reaction altogether, may exist. Any barrier between the gas and the path's start wasn't searched for in DFT.", "zero_point_terms": "They are harmonic, from the vibrations of 20 atoms at and around the reacting bonds, with all the others held. Each is for r²SCAN+rVV10's own states, and needn't suit a method whose value is between others.", "warnings": "The optimiser's points go through the program's interface for dynamics, which can warn of a trajectory's energy whenever the search jumps to an unrelated structure. A real change of electronic state at a given structure shows against its single point, and is then listed as a doubt."}, "known_errors": ["This sort of step missed our check against measurements. Against 4 measured apparent activation energies, of silanes with silica's OH and of water with Al–CH₃, with zero-point terms added, r²SCAN+rVV10 was off by 0.27 eV on average (31% of their mean size), and too low in 2. On the same structures the error was 0.26 eV (30%) in HSE06-D3(BJ), 0.28 eV (33%) in rev-vdW-DF2, 0.48 eV (56%) in RPBE. Of 5 differences over 0.3 eV between those cases, r²SCAN+rVV10 had the right sign in 3, and was off by 0.45 eV (55%) on average. One reference was measured in supercritical CO₂, and one is our slope through two measured rates. No barrier of a metal precursor, or on a nitride, was checked. As a rough test of energies, one molecule's ligand exchanges in r²SCAN+rVV10 released this share of a whole cycle's measured heat, which includes the film's condensation: 72% for Al₂O₃.", "In 97 random steps of this kind, searched with one potential, a second search with twice the tries found a path more than 0.1 eV lower, or one with no barrier, in 16, where barriers averaged 0.9 eV. Three slower ones hadn't ended, and neither search can find a mechanism that wasn't among its routes.", "On our structures, mostly of non-metals, VASP's single points repeated 133 of r²SCAN+rVV10's barriers to 0.008 eV on average (1% of their mean size), and 159 reaction energies to 0.012 eV (1%). A finer k-mesh moved such values by under 0.01 eV on average (under 1%), and by 0.17 eV at most.", "Energies are electronic ones, extrapolated to no smearing, with no zero-point, thermal or entropy terms and no spin–orbit coupling. They hold for this slab and coverage, and the slab's size wasn't varied for this case."], "doubts": ["Some of these results are doubtful; see the notes after them."], "reacting_bonds": {"site_and_mechanism": "at the grafted Hf, with the molecule's hydrogen going straight to the NEtMe", "bonds_to_form": ["H164–N141", "Hf126–O163"], "bonds_to_break": ["O163–H164"], "bonds_free_to_break_or_stay": ["Hf126–N141"]}, "outcome": "One saddle was found on the path.", "values": [{"quantity": "barrier", "definition": "The energy of the saddle less that of the adsorbed complex. The path itself starts 0.95 eV above the latter, and no barrier between those two was calculated.", "eV": {"r²SCAN+rVV10": 1.12, "HSE06-D3(BJ)": 1.15, "rev-vdW-DF2": 1.05, "RPBE": 0.82, "ωB97M-V": 1.24}, "agreement": "The slab's 4 methods with dispersion span 0.19 eV, or 17% of r²SCAN+rVV10's value.", "zero_point_term_to_add_eV": {"r²SCAN+rVV10": -0.1}}, {"quantity": "saddle's energy from the gas", "definition": "The energy of the saddle less that of the reactants apart. It's negative where the saddle lies below the gas's level.", "eV": {"r²SCAN+rVV10": -0.19, "HSE06-D3(BJ)": -0.07, "rev-vdW-DF2": -0.09, "RPBE": 0.31, "ωB97M-V": -0.07}, "agreement": "The slab's 4 methods with dispersion agree on the sign, and span 0.12 eV, or 63% of r²SCAN+rVV10's value. RPBE, without dispersion, has the opposite sign to r²SCAN+rVV10.", "zero_point_term_to_add_eV": {"r²SCAN+rVV10": 0.02}}, {"quantity": "reverse barrier", "definition": "The energy of the saddle less that of the path's end.", "eV": {"r²SCAN+rVV10": 0.67, "HSE06-D3(BJ)": 0.66, "rev-vdW-DF2": 0.64, "RPBE": 0.66, "ωB97M-V": 0.77}, "agreement": "The slab's 4 methods with dispersion span 0.13 eV, or 19% of r²SCAN+rVV10's value.", "zero_point_term_to_add_eV": {"r²SCAN+rVV10": -0.16}}, {"quantity": "adsorption energy", "definition": "The energy of the adsorbed complex less that of the reactants apart. It's negative where the gas binds, before it reacts. Only places near the reacting sites were searched.", "eV": {"r²SCAN+rVV10": -1.3, "HSE06-D3(BJ)": -1.22, "rev-vdW-DF2": -1.14, "RPBE": -0.51, "ωB97M-V": -1.31}, "agreement": "The slab's 4 methods with dispersion agree on the sign, and span 0.17 eV, or 13% of r²SCAN+rVV10's value. RPBE, without dispersion, has the same sign as r²SCAN+rVV10.", "zero_point_term_to_add_eV": {"r²SCAN+rVV10": 0.12}}, {"quantity": "reaction energy", "definition": "The energy of the products apart less that of the reactants apart. It's negative where the step releases energy. The surface after was relaxed from this path's end, and may not be in its lowest form.", "eV": {"r²SCAN+rVV10": -0.72, "HSE06-D3(BJ)": -0.63, "rev-vdW-DF2": -0.7, "RPBE": -1.16, "ωB97M-V": -0.68}, "agreement": "The slab's 4 methods with dispersion agree on the sign, and span 0.09 eV, or 12% of r²SCAN+rVV10's value. RPBE, without dispersion, has the same sign as r²SCAN+rVV10.", "zero_point_term_to_add_eV": {"r²SCAN+rVV10": 0.06}}, {"quantity": "reaction energy to the lowest product found", "definition": "The same equation's energy, to the lowest product of a separate search over sites and conformers, which a learned potential proposed and DFT relaxed. No path to that product was calculated. This case's series take this value. Its route or site, before it relaxed: at the grafted Hf, with the molecule's hydrogen going straight to the NEtMe. In it Zr103 is bonded to O82, O111, O114, O86, O163, O107 and O117; Hf126 is bonded to O119, N141, O163, N153, O107 and C154; O163 is bonded to H165, Hf126 and Zr103.", "eV": {"r²SCAN+rVV10": -0.85, "HSE06-D3(BJ)": -0.73, "rev-vdW-DF2": -0.83, "RPBE": -1.65, "ωB97M-V": -0.78}, "agreement": "The slab's 4 methods with dispersion agree on the sign, and span 0.12 eV, or 14% of r²SCAN+rVV10's value. RPBE, without dispersion, has the same sign as r²SCAN+rVV10."}, {"quantity": "reaction energy before anything leaves", "definition": "The energy of the path's end less that of the reactants apart.", "eV": {"r²SCAN+rVV10": -0.86, "HSE06-D3(BJ)": -0.73, "rev-vdW-DF2": -0.73, "RPBE": -0.35, "ωB97M-V": -0.84}, "agreement": "The slab's 4 methods with dispersion agree on the sign, and span 0.13 eV, or 15% of r²SCAN+rVV10's value. RPBE, without dispersion, has the same sign as r²SCAN+rVV10.", "zero_point_term_to_add_eV": {"r²SCAN+rVV10": 0.18}}, {"quantity": "desorption energy of what leaves", "definition": "The energy of the products apart less that of the path's end. It includes the surface's relaxation afterwards, and no barrier to it was searched for.", "eV": {"r²SCAN+rVV10": 0.14, "HSE06-D3(BJ)": 0.1, "rev-vdW-DF2": 0.03, "RPBE": -0.82, "ωB97M-V": 0.16}, "agreement": "The slab's 4 methods with dispersion agree on the sign, and span 0.13 eV, or 93% of r²SCAN+rVV10's value. RPBE, without dispersion, has the opposite sign to r²SCAN+rVV10.", "zero_point_term_to_add_eV": {"r²SCAN+rVV10": -0.13}}], "rate_constants": {"about": "log₁₀ of rates in s⁻¹ over one saddle at one site, by harmonic transition-state theory. Each takes its method's energies, and r²SCAN+rVV10's quantum vibrations of the atoms that the zero-point terms cover, with those under 50 cm⁻¹ raised to that. The spread is that of the methods with dispersion. It isn't the whole error, since tunnelling, other paths, anharmonic motion and the other atoms' entropy are left out. None is given where a barrier is too low for the theory, or from a molecule that the method binds by under 3kT. They haven't been checked against measurements, and aren't rates of growth or etching.", "tables": [{"of": "From the gas over the saddle. It's for a free site and an ideal gas at 1 Torr, and holds while adsorbed molecules mostly desorb again. None is given where they would mostly fill the site.", "rates": [{"celsius": 300, "log10_per_second": {"r²SCAN+rVV10": 3.3, "HSE06-D3(BJ)": 2.3, "rev-vdW-DF2": 2.4, "RPBE": -1.1, "ωB97M-V": 2.3}, "spread_in_decades": 1.0}, {"celsius": 400, "log10_per_second": {"r²SCAN+rVV10": 3.1, "HSE06-D3(BJ)": 2.2, "rev-vdW-DF2": 2.3, "RPBE": -0.7, "ωB97M-V": 2.2}, "spread_in_decades": 0.9}]}, {"of": "From the adsorbed complex over the saddle. The molecule can desorb instead, so this doesn't rank gases by how readily they react.", "rates": [{"celsius": 100, "log10_per_second": {"r²SCAN+rVV10": -1.1, "HSE06-D3(BJ)": -1.6, "rev-vdW-DF2": -0.3, "RPBE": 2.8, "ωB97M-V": -2.8}, "spread_in_decades": 2.5}, {"celsius": 200, "log10_per_second": {"r²SCAN+rVV10": 1.8, "HSE06-D3(BJ)": 1.5, "rev-vdW-DF2": 2.5, "RPBE": 4.9, "ωB97M-V": 0.5}, "spread_in_decades": 2.0}, {"celsius": 300, "log10_per_second": {"r²SCAN+rVV10": 3.7, "HSE06-D3(BJ)": 3.4, "rev-vdW-DF2": 4.3, "RPBE": 6.3, "ωB97M-V": 2.6}, "spread_in_decades": 1.7}, {"celsius": 400, "log10_per_second": {"r²SCAN+rVV10": 5.1, "HSE06-D3(BJ)": 4.8, "rev-vdW-DF2": 5.6, "RPBE": 7.3, "ωB97M-V": 4.1}, "spread_in_decades": 1.5}]}]}, "states": {"about": "All of these are r²SCAN+rVV10's, unless a key names another method. An atom's number is its place in the cell, and a bonded neighbour is any atom within about 1.3 times the sum of the covalent radii, which at a saddle can be a mere contact. Energies count from the surface before the step, with any arriving gas far away. An imaginary wavenumber is from DFT's curvature along a direction that the optimiser's model gave, so its size is a lower limit. Stiff vibrations are the harmonic ones above 1300 cm⁻¹, of the atoms around the reacting bonds alone. A slab's gap and edges are those of the whole thin slab at its k-points, surface states and underside included, so they aren't the material's own. Where a molecule has no bound empty level, its LUMO is a state of its box. The dipole is the whole cell's, and is positive where its positive end is on top.", "in_order": [{"state": "the surface before the step", "is": "a minimum", "lengths_Å": {"Hf126–N141": 2.07}, "bonded_neighbours_Å": {"Hf126": "O119 1.90, O107 2.19, N141 2.07, N153 2.16, N129 2.20", "N141": "C142 1.45, C140 1.46, Hf126 2.07"}, "bader_charges_e": {"Hf126": 2.5, "N141": -1.26}, "gap_eV": {"r²SCAN+rVV10": 2.99, "HSE06-D3(BJ)": 3.98}, "band_edges_from_the_vacuum_eV": {"r²SCAN+rVV10": {"highest_filled": -4.85, "lowest_empty": -1.86}, "HSE06-D3(BJ)": {"highest_filled": -5.45, "lowest_empty": -1.47}}, "dipole_e_Å": 0.19}, {"state": "the arriving gas", "is": "a molecule of H₂O", "lengths_Å": {"O163–H164": 0.96}, "stiff_vibrations_per_cm": [1642, 3811, 3913], "bonded_neighbours_Å": {"O163": "H164 0.96, H165 0.96", "H164": "O163 0.96"}, "bader_charges_e": {"O163": -1.13, "H164": 0.57}, "homo_lumo_gap_eV": {"r²SCAN+rVV10": 7.22, "HSE06-D3(BJ)": 7.97}}, {"state": "the adsorbed complex", "is": "a minimum off the path, the lowest that was found with the gas whole, which may lie at another site", "energy_eV": -1.3, "lengths_Å": {"O163–H164": 0.97, "O163–Zr101": 2.36, "H165–O119": 1.76}, "bonded_neighbours_Å": {"Zr101": "O80 2.04, O106 2.06, O112 2.09, O95 2.14, O110 2.16, O90 2.28, O163 2.36", "O119": "Hf126 1.92, Zr97 2.10", "O163": "H164 0.97, H165 0.99, Zr101 2.36", "H164": "O163 0.97", "H165": "O163 0.99"}, "bader_charges_e": {"Zr101": 2.68, "O119": -1.29, "O163": -1.24, "H164": 0.61, "H165": 0.64, "sum over the atoms from the gas": 0.01}, "gap_eV": {"r²SCAN+rVV10": 3.06, "HSE06-D3(BJ)": 4.05}, "dipole_e_Å": 0.25, "other_bonds_since_the_reactants": "Zr101–O163 formed"}, {"state": "the path's start", "is": "a minimum", "energy_eV": -0.36, "lengths_Å": {"H164–N141": 1.94, "Hf126–O163": 3.45, "O163–H164": 0.99, "Hf126–N141": 2.12}}, {"state": "the saddle", "is": "a saddle", "energy_eV": -0.19, "lengths_Å": {"H164–N141": 1.43, "Hf126–O163": 2.46, "O163–H164": 1.13, "Hf126–N141": 2.23}, "angles_deg": {"O163–H164–N141": 154, "Hf126–N141–H164": 73, "H164–O163–Hf126": 67, "N141–Hf126–O163": 64}, "imaginary_wavenumber_per_cm": 450, "bonded_neighbours_Å": {"Hf126": "O119 1.90, O107 2.12, O163 2.46, N153 2.21, N129 2.22, N141 2.23, H164 2.27", "N141": "C142 1.46, C140 1.47, Hf126 2.23", "O163": "H165 0.96, H164 1.13, Hf126 2.46", "H164": "O163 1.13, Hf126 2.27"}, "bader_charges_e": {"Hf126": 2.56, "N141": -1.25, "O163": -1.23, "H164": 0.56}, "gap_eV": {"r²SCAN+rVV10": 3.45, "HSE06-D3(BJ)": 4.5}, "dipole_e_Å": 0.37}, {"state": "the path's end", "is": "a minimum", "energy_eV": -0.86, "lengths_Å": {"H164–N141": 1.02, "Hf126–O163": 2.11, "O163–H164": 2.16, "Hf126–N141": 2.44}, "bonded_neighbours_Å": {"Hf126": "O119 1.92, O107 2.07, O163 2.11, N153 2.25, N129 2.26, N141 2.44", "N141": "H164 1.02, C142 1.47, C140 1.49, Hf126 2.44", "O163": "H165 0.96, Hf126 2.11", "H164": "N141 1.02"}, "bader_charges_e": {"Hf126": 2.58, "N141": -1.11, "O163": -1.25, "H164": 0.38}, "gap_eV": {"r²SCAN+rVV10": 3.64, "HSE06-D3(BJ)": 4.69}, "dipole_e_Å": 0.81}, {"state": "the surface after the step", "is": "a minimum", "lengths_Å": {"Hf126–O163": 1.95}, "stiff_vibrations_per_cm": [3967], "bonded_neighbours_Å": {"Hf126": "O119 1.91, O163 1.95, O107 2.14, N153 2.15, N129 2.19, C154 2.85", "O163": "H165 0.95, Hf126 1.95"}, "bader_charges_e": {"Hf126": 2.56, "O163": -1.28}, "gap_eV": {"r²SCAN+rVV10": 3.75, "HSE06-D3(BJ)": 4.79}, "band_edges_from_the_vacuum_eV": {"r²SCAN+rVV10": {"highest_filled": -5.52, "lowest_empty": -1.77}, "HSE06-D3(BJ)": {"highest_filled": -6.17, "lowest_empty": -1.38}}, "dipole_e_Å": 0.26}, {"state": "the leaving gas", "is": "a molecule of C₃H₉N", "lengths_Å": {"H164–N141": 1.01}, "bonded_neighbours_Å": {"N141": "H164 1.01, C142 1.45, C140 1.45", "H164": "N141 1.01"}, "bader_charges_e": {"N141": -1.03, "H164": 0.33}, "homo_lumo_gap_eV": {"r²SCAN+rVV10": 5.15, "HSE06-D3(BJ)": 5.6}}]}, "structures": {"about": "Positions in Å of the reacting groups and the atoms that hold them, with the vacuum along +z. The slab is periodic in its plane, so two bonded atoms may be printed a cell apart. The minima and saddles are r²SCAN+rVV10's.", "the path's start": "O107 9.85 1.63 15.14; O119 7.55 1.83 16.40; Hf126 9.25 1.58 17.21; N129 10.22 3.54 17.23; C139 6.41 1.71 20.67; C140 7.23 2.36 19.56; N141 8.46 1.65 19.18; C142 9.35 1.51 20.32; H143 6.95 1.68 21.61; H144 6.11 0.69 20.41; H145 5.50 2.29 20.84; H146 6.61 2.45 18.66; H147 7.47 3.38 19.88; H148 10.34 1.16 20.01; H149 8.99 0.79 21.07; H150 9.49 2.47 20.84; N153 10.23 -0.35 17.12; O163 6.77 -0.56 18.29; H164 7.39 0.12 18.65; H165 6.93 -1.35 18.82", "the saddle": "O107 9.84 1.60 15.17; O119 7.56 2.09 16.36; Hf126 9.17 1.52 17.19; N129 10.20 3.48 17.25; C139 6.31 1.81 20.57; C140 7.28 2.52 19.64; N141 8.47 1.72 19.29; C142 9.34 1.53 20.44; H143 6.76 1.58 21.54; H144 5.96 0.87 20.13; H145 5.44 2.44 20.76; H146 6.77 2.78 18.71; H147 7.60 3.47 20.10; H148 10.29 1.08 20.14; H149 8.91 0.87 21.20; H150 9.57 2.48 20.93; N153 10.32 -0.37 17.09; O163 7.52 -0.14 17.93; H164 7.85 0.55 18.76; H165 7.86 -1.01 18.16", "the path's end": "O107 9.86 1.58 15.18; O119 7.69 2.47 16.30; Hf126 9.16 1.55 17.13; N129 10.26 3.50 17.34; C139 6.28 1.82 20.54; C140 7.27 2.47 19.59; N141 8.56 1.73 19.49; C142 9.42 1.94 20.66; H143 6.67 1.75 21.56; H144 6.03 0.82 20.19; H145 5.36 2.40 20.57; H146 6.84 2.52 18.58; H147 7.51 3.49 19.89; H148 10.34 1.37 20.55; H149 8.93 1.62 21.59; H150 9.67 2.99 20.74; N153 10.37 -0.34 17.09; O163 7.65 0.12 17.49; H164 8.29 0.75 19.46; H165 7.97 -0.74 17.75"}, "notes_on_the_results": {"doubts": ["The path's start lies 0.95 eV above the adsorbed complex. No path up to it was converged, so a higher saddle may lie there. Or a much easier way may start from that complex.", "In the adsorbed complex, from which the barrier counts, the gas is bonded to Zr101 and not to the reacting site. It binds there by 1.30 eV in r²SCAN+rVV10, so much of that value may be its release, and not the reaction's own barrier."]}, "run_times": ["search for the lowest product with the learned potential PET-MAD and D3(BJ), 2 runs (165 to 175 atoms): 1,005 to 1,290 s each on 16 vCPUs (AMD EPYC).", "first guesses at the step's saddles with the learned potential PET-MAD and D3(BJ), 2 runs (165 to 175 atoms): 970 to 1,554 s each on 16 vCPUs (AMD EPYC).", "relaxations with a learned potential, and not DFT, 3 runs (152 to 165 atoms): 49 to 61 s each on one shared H100.", "checks of the proposed structures with the learned potential PET-MAD and D3(BJ), 3 runs (165 to 175 atoms): 96 to 329 s each on 8 vCPUs (AMD EPYC, Intel Xeon).", "r²SCAN+rVV10 relaxation in our DFT code, with the learned potential PET-MAD choosing the steps, 16 runs (126 to 165 atoms): 37 to 1,101 s each on 16 vCPUs (AMD EPYC, Intel Xeon).", "r²SCAN+rVV10 single point in our DFT code, with a search for lower electronic states, 19 runs (126 to 165 atoms): 74 to 574 s each on 16 vCPUs (AMD EPYC, AMD EPYC 9755, Intel Xeon, Intel Xeon 6975P-C).", "r²SCAN+rVV10 relaxation of a molecule in our DFT code, with the learned potential PET-MAD choosing the steps (49 atoms): 60 s on 16 vCPUs (AMD EPYC).", "r²SCAN+rVV10 single point of a molecule in our DFT code, with a search for lower electronic states (49 atoms): 68 s on 16 vCPUs (AMD EPYC).", "search for the step's paths with the learned potential PET-MAD and D3(BJ) (165 atoms): 9,450 s on 16 vCPUs (AMD EPYC).", "searches for saddles and their ends with a learned potential, and not DFT, 3 runs (165 atoms): 31 to 977 s each on one shared H100.", "turning groups about their bonds, with no energies: 3 s on 4 vCPUs (Intel Xeon).", "r²SCAN+rVV10 relaxation of a molecule in our DFT code, with the learned potential PET-MAD choosing the steps, 3 runs (3 to 13 atoms): 12 to 37 s each on 8 vCPUs (AMD EPYC).", "r²SCAN+rVV10 single point of a molecule in our DFT code, with a search for lower electronic states, 3 runs (3 to 13 atoms): 15 to 39 s each on 8 vCPUs (AMD EPYC).", "r²SCAN+rVV10 search for saddles and their ends in our DFT code, with the learned potential PET-MAD choosing the steps (165 atoms): 3,355 s on 16 vCPUs (Intel Xeon).", "rev-vdW-DF2 single point in our DFT code, with a search for lower electronic states, 2 runs (152 to 162 atoms): 100 to 131 s each on 16 vCPUs (AMD EPYC).", "RPBE single point in our DFT code, with a search for lower electronic states, 2 runs (152 to 162 atoms): 99 to 106 s each on 16 vCPUs (AMD EPYC).", "HSE06-D3(BJ) single point in our DFT code, with a search for lower electronic states, 2 runs (152 to 162 atoms): 442 to 781 s each on 16 vCPUs (AMD EPYC, Intel Xeon).", "ωB97M-V single point in our DFT code, with a search for lower electronic states, 2 runs (152 to 162 atoms): 2,840 to 3,170 s each on 16 vCPUs (AMD EPYC, Intel Xeon).", "rev-vdW-DF2 single point of a molecule in our DFT code, with a search for lower electronic states, 2 runs (3 to 13 atoms): 11 to 20 s each on 8 vCPUs (AMD EPYC).", "RPBE single point of a molecule in our DFT code, with a search for lower electronic states, 2 runs (3 to 13 atoms): 6 to 14 s each on 8 vCPUs (AMD EPYC).", "HSE06-D3(BJ) single point of a molecule in our DFT code, with a search for lower electronic states, 2 runs (3 to 13 atoms): 12 to 29 s each on 8 vCPUs (AMD EPYC).", "ωB97M-V single point of a molecule in our DFT code, with a search for lower electronic states, 2 runs (3 to 13 atoms): 34 to 70 s each on 8 vCPUs (AMD EPYC).", "rev-vdW-DF2 single points on 4 structures in our DFT code, with a search for lower electronic states (165 atoms): 289 s on 16 vCPUs (AMD EPYC).", "RPBE single points on 4 structures in our DFT code, with a search for lower electronic states (165 atoms): 266 s on 16 vCPUs (Intel Xeon 6975P-C).", "HSE06-D3(BJ) single points on 4 structures in our DFT code, with a search for lower electronic states (165 atoms): 2,220 s on 16 vCPUs (AMD EPYC).", "ωB97M-V single points on 4 structures in our DFT code, with a search for lower electronic states (165 atoms): 7,215 s on 16 vCPUs (AMD EPYC).", "r²SCAN+rVV10 force constants by finite differences in our DFT code, 5 runs (152 to 165 atoms): 459 to 4,583 s each on 16 vCPUs (AMD EPYC, Intel Xeon).", "r²SCAN+rVV10 force constants by finite differences in our DFT code, 2 runs (3 to 13 atoms): 35 to 287 s each on 8 vCPUs (AMD EPYC)."]}